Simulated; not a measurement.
{"material": "amorphous Sc₀.₉Al₀.₁O₁.₅ on Si", "family": "amorphous insulators on silicon, germanium and other cubic channels", "design": {"channel": "Si", "host": "Sc", "guest": "Al", "share": 0.1, "nitrogen": 0}, "what": "one cell of amorphous Sc₀.₉Al₀.₁O₁.₅", "formula": "Al4Sc38O63", "method": "Quenched from the melt with the learned potential PET-MAD, which also gave the vibrations, and relaxed with its cell in r²SCAN (our DFT code). The gap with vibrations is from one snapshot, so its difference from the gap at rest is noisy. A gap is at Γ. It passes over one filled level for every 20 anions, and up to as many empty ones that are spread over fewer than ten atoms. Our DFT code is version 0.2.0, and VASP is version 6.6.1, in our patched build r10. PET-MAD gives forces in two ways, as the gradient of its energy and by a quicker direct prediction, which needn't agree with it. This cell was quenched with the gradient, and the glasses in the method's own check against measurements with the direct forces. The optical permittivity is from r²SCAN in VASP.", "check_against_measurements": {"summary": "This method failed its check, against internal photoemission from one group on 12 channels and photoemission from seven groups on silicon. Between channels, a change in the insulator's conduction edge over the channel's valence edge was 0.68 eV off (root mean square), where 0.5 was allowed and predicting no change gives 0.70. A change of insulator was 0.69 eV off for electrons, against 0.64, and 0.87 for holes, against 0.92. Without silica, both were about twice as far off as predicting no change. Against internal photoemission, the conduction edges of insulators other than silica lay 0.5 eV too low on silicon, on average, and 0.5 eV too high on germanium. Barriers for holes were 0.7 eV too high on average, and Al₂O₃'s and HfO₂'s on silicon 0.9 to 2.3 eV too high. Nine of the alloy channels weren't compared, SiGe among them. The channel's gap, which the barrier for electrons subtracts, is unchecked, as are the density, the permittivity and the bonds.", "properties": {}}, "caveats": ["By our own rule, a cell is partly crystallised if its cations' strongest Bragg peak is over half a perfect crystal's. Glassy ones have 0.15 to 0.4 of it, and some lie between.", "The hybrid's gaps of these glasses can miss those of real films by about 2 eV either way. Silica's is 9.9 eV against a measured 8.9 (Afanas'ev and Stesmans, 2000)."], "quench_ps": 14.4, "partly_crystallised": false, "density_g_cm3": 3.619, "optical_permittivity_zz": 4.031, "gap_ev": {"r2scan": 4.31, "hse06": 5.533, "dielectric_dependent_pbe0": 6.282, "dielectric_dependent_pbe0_with_vibrations": 5.986}, "cations": {"Al": {"anions_around": 4.75, "median_bond_angstrom": 1.832}, "Sc": {"anions_around": 5.921, "median_bond_angstrom": 2.115}}, "largest_force_left_ev_angstrom": 0.02, "structure_from_learned_potential": {"lattice_angstrom": [[10.917, 0.0, 0.0], [0.0, 10.917, 0.0], [0.0, 0.0, 10.917]], "sites_fractional": [["O", 0.1356, 0.6641, 0.6714], ["Sc", 0.6297, 0.3448, 0.6218], ["Sc", 0.8876, 0.823, 0.4828], ["Sc", 0.1672, 0.5428, 0.8205], ["Sc", 0.0779, 0.7926, 0.2668], ["O", 0.4004, 0.8179, 0.8029], ["O", 0.9642, 0.4581, 0.4233], ["Sc", 0.8679, 0.3031, 0.4592], ["O", 0.1061, 0.9226, 0.8761], ["O", 0.0466, 0.704, 0.448], ["Sc", 0.4332, 0.4643, 0.1876], ["O", 0.5111, 0.6077, 0.2995], ["O", 0.627, 0.7365, 0.7352], ["Sc", 0.9504, 0.586, 0.015], ["O", 0.6074, 0.7939, 0.9671], ["O", 0.4894, 0.863, 0.2599], ["O", 0.2576, 0.3116, 0.8218], ["O", 0.3375, 0.037, 0.8709], ["O", 0.2225, 0.3058, 0.5006], ["Sc", 0.1074, 0.2656, 0.9516], ["O", 0.8353, 0.5099, 0.8705], ["O", 0.3447, 0.5604, 0.8439], ["Sc", 0.2491, 0.9477, 0.7337], ["O", 0.7479, 0.8541, 0.1835], ["O", 0.8796, 0.9932, 0.8418], ["O", 0.3149, 0.3663, 0.0711], ["O", 0.9782, 0.9181, 0.3501], ["Sc", 0.3974, 0.9507, 0.3893], ["O", 0.2774, 0.106, 0.3546], ["O", 0.7102, 0.2114, 0.5134], ["O", 0.6955, 0.138, 0.2215], ["Sc", 0.3041, 0.2001, 0.1754], ["Sc", 0.5681, 0.1683, 0.086], ["Sc", 0.648, 0.7959, 0.3319], ["O", 0.5945, 0.4977, 0.8246], ["O", 0.8142, 0.4165, 0.6295], ["O", 0.8153, 0.9409, 0.6264], ["O", 0.4936, 0.3509, 0.4704], ["Sc", 0.2091, 0.7565, 0.5214], ["O", 0.637, 0.0526, 0.9393], ["Sc", 0.4072, 0.4067, 0.9178], ["Sc", 0.9957, 0.5633, 0.5697], ["O", 0.0185, 0.636, 0.1891], ["O", 0.2674, 0.1272, 0.6652], ["O", 0.5942, 0.0032, 0.7162], ["O", 0.5084, 0.5283, 0.0359], ["Sc", 0.2179, 0.9595, 0.0251], ["Al", 0.5919, 0.1481, 0.8017], ["O", 0.3241, 0.8986, 0.569], ["Sc", 0.8135, 0.1386, 0.938], ["Sc", 0.1393, 0.2754, 0.6583], ["Sc", 0.8932, 0.3536, 0.787], ["O", 0.4814, 0.2821, 0.2181], ["O", 0.7928, 0.6886, 0.3915], ["Sc", 0.1148, 0.1973, 0.3832], ["Sc", 0.611, 0.2448, 0.35], ["O", 0.9231, 0.2773, 0.9752], ["Sc", 0.8462, 0.2803, 0.1699], ["O", 0.1627, 0.3057, 0.2486], ["O", 0.8905, 0.0443, 0.0737], ["Sc", 0.3754, 0.2062, 0.5149], ["Sc", 0.6876, 0.4724, 0.9859], ["O", 0.2831, 0.5666, 0.2179], ["O", 0.8839, 0.6891, 0.6563], ["O", 0.0725, 0.8855, 0.1066], ["Sc", 0.016, 0.7754, 0.7669], ["Sc", 0.7204, 0.8932, 0.7939], ["O", 0.0768, 0.9084, 0.637], ["O", 0.4163, 0.0608, 0.0993], ["Al", 0.3578, 0.1829, 0.7961], ["O", 0.0524, 0.4355, 0.7066], ["O", 0.7659, 0.6079, 0.0941], ["Sc", 0.4701, 0.9286, 0.9672], ["Sc", 0.4708, 0.7913, 0.6318], ["Sc", 0.7306, 0.5838, 0.7091], ["Al", 0.9652, 0.9251, 0.9848], ["Sc", 0.494, 0.6641, 0.876], ["Sc", 0.8422, 0.0073, 0.2535], ["O", 0.8663, 0.792, 0.9519], ["O", 0.5085, 0.0979, 0.4355], ["O", 0.0682, 0.6689, 0.9003], ["Sc", 0.9624, 0.0491, 0.677], ["Sc", 0.8656, 0.546, 0.2897], ["O", 0.4835, 0.2316, 0.9051], ["O", 0.7528, 0.3748, 0.3173], ["Sc", 0.4783, 0.5389, 0.4664], ["O", 0.6979, 0.3, 0.0417], ["O", 0.751, 0.94, 0.401], ["O", 0.5536, 0.8607, 0.4894], ["O", 0.2552, 0.8136, 0.3348], ["Al", 0.7412, 0.7646, 0.0549], ["O", 0.0239, 0.1974, 0.7875], ["O", 0.1003, 0.4542, 0.9809], ["O", 0.9362, 0.4341, 0.1562], ["O", 0.3451, 0.8192, 0.05], ["Sc", 0.137, 0.4657, 0.1679], ["O", 0.4869, 0.2226, 0.6845], ["O", 0.3688, 0.6581, 0.5468], ["Sc", 0.6553, 0.0185, 0.5338], ["Sc", 0.3731, 0.7335, 0.2126], ["O", 0.7314, 0.2331, 0.7805], ["O", 0.6127, 0.5296, 0.5788], ["O", 0.1743, 0.1358, 0.057], ["O", 0.0022, 0.1911, 0.5492], ["O", 0.9302, 0.1887, 0.3127]]}, "structure_after_r2scan": {"lattice_angstrom": [[10.855, -0.137, -0.046], [-0.137, 10.855, 0.173], [-0.046, 0.173, 11.002]], "sites_fractional": [["O", 0.1305, 0.6672, 0.6718], ["Sc", 0.6319, 0.3421, 0.6152], ["Sc", 0.8882, 0.8254, 0.484], ["Sc", 0.167, 0.5467, 0.8193], ["Sc", 0.0759, 0.7956, 0.2679], ["O", 0.4018, 0.8196, 0.802], ["O", 0.9649, 0.4592, 0.4238], ["Sc", 0.8717, 0.2992, 0.4534], ["O", 0.1057, 0.9286, 0.8734], ["O", 0.0409, 0.7066, 0.4485], ["Sc", 0.4364, 0.464, 0.188], ["O", 0.5144, 0.6104, 0.3029], ["O", 0.6233, 0.7355, 0.7358], ["Sc", 0.9534, 0.5905, 0.0156], ["O", 0.6148, 0.7982, 0.9645], ["O", 0.4899, 0.8639, 0.2631], ["O", 0.2584, 0.3136, 0.8188], ["O", 0.3428, 0.0363, 0.868], ["O", 0.2242, 0.3035, 0.4959], ["Sc", 0.1088, 0.2684, 0.949], ["O", 0.8355, 0.5129, 0.8717], ["O", 0.3461, 0.5627, 0.842], ["Sc", 0.2521, 0.9457, 0.7332], ["O", 0.7472, 0.8481, 0.1872], ["O", 0.8767, 0.9933, 0.8441], ["O", 0.3147, 0.3678, 0.0717], ["O", 0.98, 0.9235, 0.3479], ["Sc", 0.3982, 0.9476, 0.3899], ["O", 0.2782, 0.1037, 0.3566], ["O", 0.7125, 0.2107, 0.5123], ["O", 0.6944, 0.1364, 0.2208], ["Sc", 0.3021, 0.1989, 0.175], ["Sc", 0.5659, 0.1688, 0.0858], ["Sc", 0.6454, 0.7891, 0.3359], ["O", 0.5907, 0.5007, 0.8312], ["O", 0.8136, 0.4261, 0.6294], ["O", 0.8168, 0.9415, 0.6273], ["O", 0.4958, 0.3472, 0.4634], ["Sc", 0.2052, 0.7552, 0.5207], ["O", 0.6331, 0.0574, 0.9428], ["Sc", 0.4094, 0.4086, 0.9174], ["Sc", 0.9832, 0.563, 0.5709], ["O", 0.0206, 0.6382, 0.1899], ["O", 0.2633, 0.1288, 0.6668], ["O", 0.5996, 0.0079, 0.7185], ["O", 0.5096, 0.5327, 0.0377], ["Sc", 0.225, 0.9625, 0.0228], ["Al", 0.5911, 0.1507, 0.8026], ["O", 0.3235, 0.8969, 0.5692], ["Sc", 0.8137, 0.1359, 0.9394], ["Sc", 0.1391, 0.2802, 0.655], ["Sc", 0.8924, 0.3576, 0.7886], ["O", 0.4824, 0.2796, 0.2152], ["O", 0.794, 0.6845, 0.3951], ["Sc", 0.1145, 0.1892, 0.3839], ["Sc", 0.6115, 0.2423, 0.3477], ["O", 0.924, 0.2771, 0.9768], ["Sc", 0.8474, 0.2814, 0.1672], ["O", 0.1595, 0.298, 0.2449], ["O", 0.892, 0.0388, 0.0733], ["Sc", 0.3744, 0.2013, 0.5136], ["Sc", 0.6887, 0.4747, 0.9876], ["O", 0.287, 0.5602, 0.2245], ["O", 0.8789, 0.6924, 0.6576], ["O", 0.079, 0.8863, 0.1051], ["Sc", 0.0134, 0.7754, 0.766], ["Sc", 0.7194, 0.8917, 0.792], ["O", 0.0757, 0.9102, 0.6375], ["O", 0.4101, 0.0587, 0.0975], ["Al", 0.3569, 0.186, 0.7945], ["O", 0.0521, 0.4377, 0.7044], ["O", 0.7678, 0.6061, 0.0978], ["Sc", 0.4736, 0.9288, 0.9652], ["Sc", 0.465, 0.7817, 0.6317], ["Sc", 0.724, 0.5837, 0.7107], ["Al", 0.9698, 0.9255, 0.9846], ["Sc", 0.4953, 0.6672, 0.8803], ["Sc", 0.8394, 0.0061, 0.2527], ["O", 0.8731, 0.788, 0.9587], ["O", 0.5095, 0.0954, 0.4377], ["O", 0.0736, 0.6728, 0.9001], ["Sc", 0.9654, 0.0498, 0.6817], ["Sc", 0.8653, 0.5472, 0.2879], ["O", 0.4834, 0.2355, 0.9024], ["O", 0.7546, 0.3739, 0.3128], ["Sc", 0.4692, 0.534, 0.4657], ["O", 0.6986, 0.3012, 0.0415], ["O", 0.7504, 0.9367, 0.4025], ["O", 0.5524, 0.8558, 0.4931], ["O", 0.2542, 0.8122, 0.3339], ["Al", 0.7444, 0.7639, 0.0585], ["O", 0.0203, 0.2025, 0.7866], ["O", 0.1016, 0.4561, 0.9801], ["O", 0.9395, 0.4362, 0.1558], ["O", 0.35, 0.816, 0.0494], ["Sc", 0.1386, 0.4627, 0.1672], ["O", 0.4867, 0.2221, 0.683], ["O", 0.3607, 0.6526, 0.5435], ["Sc", 0.6574, 0.0156, 0.5342], ["Sc", 0.3721, 0.7332, 0.2153], ["O", 0.7314, 0.2379, 0.7806], ["O", 0.601, 0.5277, 0.5835], ["O", 0.176, 0.1361, 0.0515], ["O", 0.0036, 0.1899, 0.5485], ["O", 0.9288, 0.1879, 0.3131]]}, "run_times": ["r²SCAN and HSE06 on the channel's crystal in our DFT code (8 atoms): 26 s on 16 vCPUs (Intel Xeon).", "melt and quench of the insulator on the channel with PET-MAD, 10 runs (224 atoms): 594 to 1,615 s each on 16 vCPUs (AMD EPYC, Intel Xeon).", "r²SCAN relaxation of the stack in our DFT code, 10 runs (224 atoms): 100 to 568 s each on 16 vCPUs (AMD EPYC, Intel Xeon).", "melt, quench and vibrations of the glass with PET-MAD, on its energy's gradient, 6 runs (105 atoms): 2,249 to 2,988 s each on 4 vCPUs (Intel Xeon).", "r²SCAN relaxation of the glass in our DFT code, 6 runs (105 atoms): 82 to 464 s each on 16 vCPUs (AMD EPYC, Intel Xeon).", "levels of the glass in our DFT code, once with HSE06 and twice with dielectric-dependent PBE0, 6 runs (105 atoms): 220 to 344 s each on 16 vCPUs (AMD EPYC)."]}